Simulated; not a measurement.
{"film": "amorphous In–Ga–Zn oxide (In:Ga:Zn = 1:4:1)", "defect": "one added H", "method": "Plane-wave PAW DFT in VASP 6.6.1, with the potentials In_d, Ga_d_GW, Zn, O and H, at 450 eV, in a periodic amorphous cell of about 72 metal atoms, made self-consistent at the one k-point (¼, ¼, ¼). Each run begins with a rough one in PBEsol, which in a charged cell gives a BRMIX warning, as it starts from neutral atoms. Every run is a single point at a structure that r²SCAN relaxed in our DFT code, in a cell that a learned potential had quenched. A defect's structure is a minimum from a search about one site. It needn't be the lowest there, nor its charge the stable one. The cell has one defect for about 100 O, and a uniform background cancels any charge. Its O are matched to the perfect film's by the least movement, which also names any vacant site, and a distance from the defect is from the nearest of that site and its H. r²SCAN and LAK are meta-GGAs, and HSE06 is a screened hybrid. A quadrupole coupling, as NMR sees it, is C_Q = eQV_zz/h, where V_zz is the largest principal value in size of the electric field gradient at the nucleus, with the atoms at rest and no spin. η is that tensor's asymmetry, from 0 to 1, and near 1 the sign of C_Q means little. Q is 2.85783 for ²H, −25.58 for ¹⁷O, 772 for ¹¹⁵In, 107 for ⁷¹Ga and 122 for ⁶⁷Zn, in mb (Pyykkö, Mol. Phys. 116, 1328, 2018), the last good to 8%. The cores are frozen, so their polarisation is left out. The atoms described are any H, any hydroxyl's O, the nearest metal to any H on metal and, where electrons are trapped, the nearby metal or pair of metals whose spheres gain most s electrons in r²SCAN. Beside an H, those must also match the metals that hold the electrons in our DFT code. If that leaves no O or no metal, the most changed one is added, which is that within 4 Å whose 1s level the defect moves most, up or down. In, Ga and Zn count as bonded to O within 2.65, 2.35 and 2.5 Å, and to H within 2.45, 2.2 and 2.25, and H to O within 1.3.", "film's_making": "The film is modelled by 8 cubic, periodic and stoichiometric cells of 174 atoms, with no surface and no hydrogen of their own. A learned potential cooled each from a melt, at 10 K/ps from 1,900 to 700 K, at no pressure. r²SCAN relaxed the cells to zero pressure, though a cube keeps a shear stress of about 1 GPa, and aged them: it put a vacancy (neutral, and +2) or a proton at each O, or a hydride beside each metal atom, relaxed, undid that and relaxed again, and kept any form that was over 0.04 eV lower with no O–O or metal–metal bond. A wider search can still find lower ones. A sputtered or ALD film isn't made so, and its structure may differ.", "known_errors": "Against PySCF's r²SCAN with all electrons in 11 small molecules, the gradients at In, Ga and Zn were on average 10 to 12% too small with the usual potentials, and 2 to 4% with semicore ones, which free the next s and p shells. With either they were about 4% too small at O, and 3% too large at H. In four cells of amorphous InGaZnO₄, semicore potentials raised In's by 10%, Ga's by 9% and Zn's by 4%. No value here is corrected for that. In five defects' cells with the usual potentials, a cutoff of 600 eV or four k-points moved an element's in r²SCAN by under 1% on average. No larger cell was tried, and no second code has repeated a film.", "lab_check": "Against seven measured couplings of Zn, Ga and O in crystalline oxides and hydroxides, r²SCAN's median miss was 20%, which misses our bar of 15%, LAK's 20% and HSE06's 18%. r²SCAN's were 20 to 26% too small at three Ga, 43% at the one Zn, and up to 17% too large at three O. With semicore potentials, which we tried afterwards, its median miss was 18%. We found none at In or H, or in a film.", "series": "Quadrupole couplings: added H atoms in amorphous In–Ga–Zn oxide (In:Ga:Zn = 1:4:1)", "cell": {"name": "cell 8, site 91", "atoms_with_no_defect": "In12 Ga48 Zn12 O102", "side_Å": 12.8, "film's_density_g/cm³": 5.53}, "charge": "−1", "hydrogen_is": "H on metal", "atoms_within_4_Å_of_the_defect_or_described_below,_by_their_numbers_in_this_cell,_xyz_in_Å": "H 174: 0.00 0.00 0.00; In 6: -1.28 -0.70 -1.20; In 2: -0.68 -0.44 1.94; O 166: -2.33 -0.54 0.66; O 129: 2.18 -0.03 -1.47; O 108: 1.44 -0.11 2.31; Ga 15: 1.21 1.39 -2.10; O 75: -0.17 -2.43 1.38; O 74: -0.45 0.64 -2.71; O 107: -0.09 -2.38 -1.64; O 141: 0.86 2.69 -0.86; Ga 18: 0.78 -2.88 -0.10; In 3: 2.93 -0.17 0.53; O 79: 2.46 -2.22 0.19; O 84: -1.36 1.46 2.80; O 153: 1.04 2.86 2.25; O 143: 3.25 1.85 1.02; Ga 40: -0.77 3.07 2.24; Zn 68: 1.97 3.35 0.57; O 117: -3.07 -1.77 -1.72; Ga 16: 1.69 1.46 3.28; Ga 43: 2.53 -1.25 -2.83", "about_this_form": ["This form came from a search for H on metal, which usually isn't the lowest at this charge: in r²SCAN a hydroxyl beside a metal–metal bond is often lower."], "nuclei": [{"nucleus": "²H of atom 174", "is": "an H on metal", "neighbours_(and_how_many_O_each_metal_has)": "In at 1.90 Å (4 O), In at 2.10 Å (5 O); nearest O at 2.48 and 2.63 Å", "C_Q_MHz": {"r²SCAN": 0.03, "LAK": 0.032, "HSE06": 0.032}, "η": {"r²SCAN": 0.85, "LAK": 0.86, "HSE06": 0.82}}, {"nucleus": "¹⁷O of atom 166", "is": "the most changed O within 4 Å", "neighbours_(and_how_many_O_each_metal_has)": "Ga at 1.79 Å (4 O), In at 2.09 Å (5 O), In at 2.14 Å (4 O)", "from_the_defect_Å": 2.48, "in_the_perfect_film": "Ga at 1.86 Å (4 O), In at 2.09 Å (5 O), In at 2.10 Å (4 O)", "moved_from_there_Å": 0.47, "in_the_perfect_film_in_r²SCAN": {"C_Q_MHz": 6.55, "η": 0.57}, "C_Q_MHz": {"r²SCAN": 5.33, "LAK": 4.86, "HSE06": 5.56}, "η": {"r²SCAN": 0.43, "LAK": 0.46, "HSE06": 0.41}}, {"nucleus": "¹¹⁵In of atom 6", "is": "the nearest metal to an H on metal", "neighbours": "O at 2.10, 2.14, 2.14 and 2.18 Å; H at 1.90 Å; nearest metal Ga at 3.20 Å", "from_the_defect_Å": 1.9, "in_the_perfect_film": "O at 2.05, 2.07, 2.10 and 2.11 Å; nearest metal Ga at 3.27 Å", "moved_from_there_Å": 0.35, "in_the_perfect_film_in_r²SCAN": {"C_Q_MHz": 221, "η": 0.71}, "C_Q_MHz": {"r²SCAN": 220, "LAK": 217, "HSE06": 230}, "η": {"r²SCAN": 0.31, "LAK": 0.33, "HSE06": 0.31}}], "other_atoms_within_4_Å": {"columns": "the atom (and its neighbours), its distance from the defect in Å, C_Q in MHz in the perfect film in r²SCAN, the same here in r²SCAN, LAK and HSE06, and η here in r²SCAN", "rows": ["In 2 (5 O and 1 H, was 5 O) 2.10 120 120 118 127 0.20", "O 129 (InGa2) 2.63 5.29 5.80 5.42 6.01 0.33", "O 108 (In2GaZn) 2.72 2.04 -2.54 -2.50 2.63 0.97", "Ga 15 (4 O) 2.80 13.0 11.3 11.2 11.5 0.89", "O 75 (InGaZn) 2.80 5.22 4.88 4.51 5.09 0.45", "O 74 (InGa2Zn) 2.82 3.83 -3.16 -3.07 -3.24 0.93", "O 107 (InGa2) 2.89 5.01 5.08 4.73 5.29 0.43", "O 141 (InGaZn) 2.95 5.65 5.66 5.22 5.87 0.34", "Ga 18 (4 O) 2.98 11.3 14.2 14.2 14.6 0.69", "In 3 (6 O) 2.99 -121 -179 -178 -189 0.73", "O 79 (In2Ga) 3.32 4.84 5.77 5.40 5.99 0.26", "O 84 (InGa2) 3.43 5.50 5.10 4.79 5.28 0.68", "O 153 (Ga2Zn) 3.78 3.88 3.99 3.72 4.18 0.75", "O 143 (InGaZn, was InGa2Zn) 3.88 -3.66 -4.68 -4.45 -4.87 0.92", "Ga 40 (4 O) 3.88 25.4 24.5 24.3 25.3 0.27", "Zn 68 (5 O) 3.93 -19.8 -16.0 -16.4 -16.6 0.30", "O 117 (InGa2) 3.94 5.86 6.01 5.61 6.23 0.24", "Ga 16 (4 O, was 6 O) 3.97 26.1 22.2 22.3 22.8 0.82", "Ga 43 (4 O) 4.00 16.5 14.6 14.6 15.1 0.39"]}, "run_times": ["r²SCAN ground state, with core levels and field gradients, in VASP, 2 runs (174 to 175 atoms): 799 to 915 s each on 16 vCPUs (AMD EPYC, Intel Xeon).", "LAK ground state, with core levels and field gradients, in VASP (175 atoms): 898 s on 16 vCPUs (AMD EPYC).", "HSE06 ground state, with core levels and field gradients, in VASP (175 atoms): 3,478 s on 16 vCPUs (AMD EPYC)."]}